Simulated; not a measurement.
{"formula": "CuNi2O4", "space_group": "Fd-3m", "property": "magnetic ground state among collinear orders", "method": {"name": "r²SCAN", "program": "dft", "known_error": "On oxides and halides that come out as metals without a U in our tests, it told rightly whether a magnet has a net moment or is an antiferromagnet in 25 of 44, and gave moments to 32 of 38 that have no magnetic order. Its competing phases and elements may have used any of our builds. Put on one zero, their energies agreed within 0.13 meV per atom in nine of ten, but about one magnetic run in fifty ended in another state."}, "notes": ["The moments are spins alone, and a site's is that within a sphere whose radius is about 0.4 of its atom's shortest bond.", "The polarisation is averaged over about 0.1 eV.", "Without a U, r²SCAN can turn an insulating oxide or halide with moments into a metal.", "r²SCAN can give a metal moments that are too large, or that the real one lacks, and can choose the wrong order."], "caution": "Some of these results are doubtful; see the notes after them.", "values": {"magnetic_order": "ferrimagnetic", "kind_of_order_is_decided_in_this_method": true, "net_moment_μB_per_formula_unit": 1.0, "magnetisation_T": 0.17, "site_moments_μB": {"Cu": -0.46, "Ni": 0.82, "O": -0.06}, "spin_polarisation_at_fermi_level_percent": 100, "whole_band_gap_of_the_insulating_spin_eV": 1.69, "list_of_orders": [{"order": "the ground state's order (spins opposed in none of the Ni–Ni pairs at 2.87 Å, all of the Cu–Ni pairs at 3.36 Å and none of the Ni–Ni pairs at 4.97 Å)", "energy_meV_per_magnetic_atom": 0}, {"order": "spins opposed in half of the Ni–Ni pairs at 2.87 Å, 3/4 of the Cu–Ni pairs at 3.36 Å and half of the Ni–Ni pairs at 4.97 Å (0.3 μB on Cu)", "energy_meV_per_magnetic_atom": 14.6}, {"order": "spins opposed in 2/3 of the Ni–Ni pairs at 2.87 Å and 2/3 at 4.97 Å (no moment on Cu)", "energy_meV_per_magnetic_atom": 22}]}, "structure": {"origin_choice": 2, "cell": {"a": 8.112}, "sites": [["Cu", "8a", 0.125, 0.125, 0.125], ["Ni", "16d", 0.5, 0.5, 0.5], ["O", "32e", 0.2624, 0.2624, 0.2624]], "relaxed_in": "r²SCAN", "starting_structure": "a calculated one from the Materials Project"}, "ground_state": {"method": "r²SCAN", "program": "dft", "energy_above_hull_meV_per_atom": 0}, "notes_on_the_results": {"notes": ["By their coarse meshes of k-points, the list's energies can be several meV off.", "Spins are parallel out to 2.87 Å, and opposed in all of the Cu–Ni pairs at 3.36 Å and in none of the Cu–Cu pairs at 3.51 Å.", "This is the lowest state found from 11 collinear starts. The list's distances and energies, per Cu or Ni atom, are from rougher runs with fewer k-points, on the structure relaxed from parallel spins. Some spins of a parallel start turned over by themselves, so there is no relaxed parallel state to compare with. The list leaves out further states, from +42 up.", "It is a half-metal, with its gap in the minority spin."]}}